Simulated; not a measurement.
{"material": "amorphous Sb₁₆Ge₁₅Sn₇Se₆₂", "family": "infrared chalcogenide glasses", "design": {"base": "Se", "second": "Sn", "second_percent": 7, "third": "Sb", "third_percent": 16, "fourth": "Ge", "fourth_percent": 15}, "nominal_atomic_percent": {"Ge": 15.0, "Sb": 16.0, "Se": 62.0, "Sn": 7.0}, "method": "One cell of this glass, which learned potentials quenched from the melt and DFT then relaxed. One cell's values scatter about the glass's. The melts were cooled under a load, which was chosen to bring six trial glasses near their measured densities. So fast a quench leaves more disorder than a real glass has, and the composition may really crystallise or unmix. VASP then calculated the cells in r²SCAN+rVV10 at one k-point, without spin. A cell counts as relaxed if no force is over 0.15 eV/Å. A learned potential proposes how the ions follow a strain or a field, and directions in which it slides are pinned. That can leave one cell's modulus a fifth too high. The moduli are Voigt's averages, an upper bound. Neighbours are counted within 0.4 Å of the sum of their covalent radii but not across four-membered rings, and their means are over the atoms. The mean bond length averages each kind of bond's median. The formation energy is from the elements' crystals and molecules, whose runs had their own cutoff and k-meshes, with no correction. The electrons' responses are plain r²SCAN's. The spectrum is of independent electrons on a finer mesh, with the empty bands raised by HSE06's shift. Tauc's line is fitted where α is 100,000 to 400,000 per cm. The index is at 1550 nm, from that spectrum alone. The index leaves out the defects' absorption, below the Tauc gap or under 0.25 eV in r²SCAN. A nearly gapless cell's index can be a fifth from the others'.", "check_against_measurements": {"summary": "Against measurements on chalcogenide films and glasses, this method's mean error, and its root-mean-square error in a change, were: density 3% low and 4% (32 cases, and 1 with no value); Young's modulus 14% low and 20% (32 cases); index 7% high and 11% (18 cases); dielectric constant κ 4% high and 24% (8 cases, and 2 with no value); Tauc gap 22% low and 29% (27 cases). Over amorphous materials of all sorts, they were 1% high and 2% for 50 bond lengths, and 1% high and 13% for 53 coordination numbers. Between like materials the Tauc gap did no better than predicting no change. There were too few cases to judge dielectric constant κ. No formation energy or thermal conductivity was compared.", "properties": {"density": {"bar": "met", "least_change_taken_as_resolved": "10%"}, "Young's modulus": {"bar": "missed, with an error in a change of 20%, against a bar of 13% and 44% for predicting no change", "least_change_taken_as_resolved": "22%"}, "refractive index": {"bar": "missed, with an error in a change of 11%, against a bar of 3.5% and 22% for predicting no change", "least_change_taken_as_resolved": "13%"}, "mean bond length": {"bar": "missed, with an error in a change of 2.7% among films, against a bar of 2% and 22% for predicting no change", "least_change_taken_as_resolved": "4%"}, "mean coordination number": {"bar": "missed, with an error in a change of 13% (15% among films), against a bar of 10% and 69% for predicting no change", "least_change_taken_as_resolved": "17%"}}, "failed": {"Tauc gap, between like materials": "an error in a change of 29%, against a bar of 9% and 24% for predicting no change"}}, "atoms_in_the_cell": {"Ge": 15, "Sb": 16, "Se": 62, "Sn": 7}, "density_g_per_cm3": 4.978, "youngs_modulus_gpa": 21.576, "mean_coordination": 2.54, "mean_bond_length_angstrom": 2.535, "formation_energy_ev_per_atom": -0.242, "bulk_modulus_gpa": 17.608, "shear_modulus_gpa": 8.326, "failures": [], "structure_from_the_learned_potential": {"cubic_cell_side_angstrom": 14.306, "positions_angstrom": {"Ge": [[9.368, 14.072, 11.901], [5.966, 14.147, 12.174], [1.877, 9.827, 5.433], [4.364, 1.246, 7.124], [7.146, 9.051, 2.046], [0.24, 9.713, 8.682], [2.161, 12.576, 7.784], [9.431, 2.164, 3.62], [2.516, 4.261, 6.192], [9.919, 9.013, 4.135], [0.536, 12.857, 1.056], [2.863, 0.745, 10.356], [12.545, 11.237, 13.485], [7.522, 6.389, 0.452], [12.243, 8.348, 11.113]], "Sb": [[12.18, 0.158, 2.534], [9.76, 5.738, 4.547], [5.777, 10.131, 9.1], [3.162, 1.12, 0.839], [5.134, 2.598, 3.917], [8.922, 5.753, 9.413], [1.918, 10.188, 13.295], [12.381, 2.856, 5.271], [7.869, 12.765, 7.683], [12.829, 5.166, 8.848], [13.907, 2.473, 11.499], [10.844, 10.5, 7.37], [3.495, 6.689, 8.326], [10.474, 1.985, 9.081], [8.997, 11.482, 12.637], [3.508, 8.148, 2.458]], "Se": [[10.87, 4.249, 10.543], [0.027, 6.139, 1.418], [13.953, 13.126, 13.135], [11.289, 3.291, 2.706], [5.563, 1.92, 13.328], [12.89, 0.3, 4.981], [10.614, 11.736, 0.433], [3.855, 5.629, 10.655], [2.67, 11.891, 0.852], [13.055, 11.493, 8.32], [6.679, 12.517, 13.748], [6.411, 1.586, 6.028], [4.093, 9.324, 5.852], [6.204, 7.635, 8.468], [2.07, 2.021, 12.206], [1.331, 9.455, 3.154], [8.466, 7.335, 11.371], [9.502, 14.151, 3.144], [10.746, 7.348, 2.642], [1.426, 4.694, 8.222], [4.315, 2.268, 9.245], [7.519, 0.316, 10.469], [0.221, 5.06, 11.207], [0.538, 8.304, 6.761], [10.318, 13.016, 6.898], [5.159, 9.553, 11.629], [0.294, 8.39, 10.686], [12.85, 2.413, 8.112], [7.967, 8.634, 14.167], [1.055, 0.024, 8.964], [11.883, 10.045, 4.94], [1.667, 5.583, 4.428], [5.107, 10.244, 2.115], [0.946, 0.592, 2.141], [9.792, 2.604, 5.924], [12.894, 2.89, 13.845], [13.214, 11.971, 2.514], [2.545, 1.902, 5.658], [13.896, 9.462, 14.283], [11.912, 5.848, 6.033], [7.484, 3.18, 2.666], [8.607, 10.614, 3.03], [2.967, 7.996, 14.221], [3.109, 3.608, 1.457], [11.389, 7.037, 12.911], [11.388, 7.68, 9.035], [4.448, 13.177, 7.507], [7.34, 3.828, 10.232], [8.252, 10.942, 9.558], [9.388, 1.5, 13.565], [8.7, 7.846, 5.779], [11.383, 0.161, 10.68], [6.943, 6.762, 2.752], [11.608, 10.663, 11.355], [7.169, 10.766, 6.233], [5.715, 5.495, 13.548], [4.732, 0.285, 2.845], [1.284, 12.143, 5.621], [4.705, 5.036, 6.68], [2.329, 10.711, 9.218], [3.973, 13.173, 11.348], [9.282, 4.875, 0.059]], "Sn": [[7.647, 3.554, 12.783], [7.385, 0.563, 1.127], [5.025, 11.693, 4.899], [13.319, 7.419, 4.217], [13.296, 5.407, 13.539], [5.855, 7.129, 11.199], [0.653, 3.773, 2.636]]}}, "structure_relaxed_by_dft": {"cubic_cell_side_angstrom": 14.299, "positions_angstrom": {"Ge": [[9.479, 14.025, 12.098], [6.001, 14.231, 12.231], [1.997, 9.846, 5.327], [4.305, 1.346, 7.04], [7.094, 8.911, 1.906], [0.229, 9.723, 8.632], [2.226, 12.553, 7.639], [9.388, 2.083, 3.701], [2.352, 4.393, 6.195], [9.741, 9.092, 4.264], [0.509, 12.793, 1.172], [2.901, 0.685, 10.282], [12.436, 11.158, 13.574], [7.78, 6.262, 0.395], [12.274, 8.364, 11.037]], "Sb": [[12.016, 14.218, 2.592], [9.801, 5.772, 4.428], [5.674, 10.236, 9.398], [3.111, 1.033, 0.831], [5.065, 2.688, 3.797], [9.057, 5.711, 9.191], [1.798, 10.178, 13.211], [12.431, 2.767, 5.184], [7.82, 13.003, 7.853], [12.898, 5.047, 8.832], [13.91, 2.41, 11.524], [10.746, 10.636, 7.602], [3.462, 6.927, 8.419], [10.482, 1.813, 9.117], [8.944, 11.418, 12.639], [3.458, 7.982, 2.204]], "Se": [[10.694, 4.025, 10.625], [14.165, 6.122, 1.486], [13.853, 13.066, 13.272], [11.295, 3.074, 2.698], [5.635, 1.895, 13.485], [12.845, 0.201, 5.011], [10.525, 11.6, 0.568], [3.632, 5.885, 10.754], [2.631, 11.834, 0.83], [13.07, 11.554, 8.354], [6.644, 12.441, 13.677], [6.339, 1.805, 5.973], [4.223, 9.446, 5.837], [6.055, 7.812, 8.453], [2.092, 1.917, 12.149], [1.429, 9.415, 3.062], [8.636, 7.472, 11.018], [9.403, 14.028, 3.444], [10.674, 7.599, 2.654], [1.3, 4.707, 8.297], [4.311, 2.269, 9.209], [7.701, 0.593, 10.672], [0.156, 4.999, 11.237], [0.587, 8.356, 6.669], [10.302, 13.214, 7.178], [5.346, 9.314, 11.768], [0.358, 8.413, 10.656], [12.85, 2.356, 8.153], [8.203, 8.537, 14.157], [1.115, 14.289, 8.852], [11.638, 10.22, 5.121], [1.602, 5.65, 4.361], [5.03, 10.062, 1.814], [0.886, 0.557, 2.221], [9.82, 2.77, 5.948], [13.085, 2.831, 13.95], [13.261, 11.806, 2.671], [2.465, 2.033, 5.619], [13.828, 9.384, 14.287], [12.002, 5.844, 5.848], [7.505, 3.095, 2.609], [8.244, 10.576, 3.158], [2.782, 7.892, 14.009], [3.026, 3.575, 1.359], [11.294, 6.929, 12.724], [11.605, 7.804, 8.866], [4.466, 13.245, 7.223], [6.895, 4.466, 9.761], [8.132, 11.214, 9.78], [9.632, 1.212, 13.921], [8.628, 7.729, 5.824], [11.475, 0.106, 10.82], [6.951, 6.648, 2.653], [11.607, 10.689, 11.374], [7.357, 10.884, 6.472], [5.961, 5.442, 13.448], [4.632, 0.31, 2.915], [1.241, 12.114, 5.523], [4.519, 5.141, 6.775], [2.354, 10.72, 9.134], [4.117, 13.154, 11.23], [9.595, 4.85, 0.191]], "Sn": [[7.997, 3.449, 12.492], [7.424, 0.457, 1.142], [5.431, 11.604, 4.703], [13.207, 7.663, 4.208], [13.163, 5.377, 13.579], [6.057, 6.801, 11.058], [0.623, 3.772, 2.617]]}}, "run_times": ["melt and quench on a learned NEP in LAMMPS, and an anneal on PET-MAD-S 1.6, 6 runs (100 atoms): 708 to 761 s each on 4 vCPUs (Intel Xeon).", "r²SCAN+rVV10 relaxation in VASP, 6 runs (100 atoms): 582 to 1,199 s each on 16 vCPUs (AMD EPYC, Intel Xeon).", "r²SCAN response to a field in VASP, 4 runs (100 atoms): 1,131 to 2,944 s each on 16 vCPUs (AMD EPYC, Intel Xeon).", "r²SCAN+rVV10 force constants in VASP, 4 runs (100 atoms): 700 to 775 s each on 16 vCPUs (AMD EPYC, Intel Xeon).", "r²SCAN+rVV10 elastic constants in VASP, 6 runs (100 atoms): 815 to 1,052 s each on 16 vCPUs (AMD EPYC, Intel Xeon).", "HSE06 levels in VASP, 4 runs (100 atoms): 165 to 309 s each on 16 vCPUs (AMD EPYC, Intel Xeon).", "r²SCAN optical spectrum in VASP, 4 runs (100 atoms): 495 to 750 s each on 16 vCPUs (AMD EPYC, Intel Xeon)."]}